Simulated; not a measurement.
{"formula": "LaIrPtIn5", "space_group": "Imm2", "property": "orbital make-up of the electronic states", "method": {"name": "r²SCAN, with Löwdin's projections of the states", "program": "our DFT code", "known_error": "In our tests on 61 crystals, our DFT code and VASP agreed within 0.05 eV on a centre and 1 point on a share nine times in ten, but another choice of orbitals often changes a share by 10 to 60% of itself, and typically moves a centre by 0.1 eV, or by 0.3 for an early metal's d and 0.7 for a metal's p."}, "notes": ["Our DFT code projects the states on free atoms' orbitals, made orthogonal by Löwdin's method, and our own script averages over energy, so counts and shares are approximate.", "A shell's centre is the mean energy of the middle 80% of its filled states, over all its element's atoms, and its marks are the means around their 10% and 90% points. Its count includes its share of the bonds, so a formally empty shell has one too.", "Energies are from the Fermi level, and states are counted down to −12 eV, or −17 for La 5d, In 5s and In 5p. A shell may have gaps between its marks, so its centre is a mean and needn't be a level. Weight in a distant band can pull a mark far out, and the centre too.", "Densities of states are of both spins, and are converged to about 5%, except beside narrow peaks and in dips. Those at the Fermi level are averaged over about 0.1 eV, so beside a steep edge they take in its tail.", "The rest of the states lies in shells that aren't named, such as most elements' outer s, or in no orbital, as between the atoms. Most metals' empty p shells aren't projected on, so their neighbours' counts and shares take in part of that weight.", "The d shell of La is wide enough to take in part of the neighbours' states, so its weight in the filled states and at the Fermi level can be too high.", "The f shell of La is empty in the free atom, so its count is mixed in from other states, and its weight in the filled states and at the Fermi level depends much on the projection.", "These states are calculated without spin–orbit coupling, which would split In 5p, Ir 5d and Pt 5d."], "values": {"filled_shells": {"La 5d": {"electrons_per_atom": 1.9, "centre_eV": -2.36, "lower_mark_eV": -5.8, "upper_mark_eV": -0.4}, "La 4f": {"electrons_per_atom": 0.2, "centre_eV": -1.43, "lower_mark_eV": -3.8, "upper_mark_eV": -0.2}, "Ir 5d": {"electrons_per_atom": 8.2, "centre_eV": -2.45, "lower_mark_eV": -4.1, "upper_mark_eV": -1.0}, "Pt 5d": {"electrons_per_atom": 9.0, "centre_eV": -3.47, "lower_mark_eV": -4.8, "upper_mark_eV": -2.0}, "In 5s": {"electrons_per_atom": 1.0, "centre_eV": -6.03, "lower_mark_eV": -9.2, "upper_mark_eV": -2.0}, "In 5p": {"electrons_per_atom": 2.0, "centre_eV": -3.56, "lower_mark_eV": -7.8, "upper_mark_eV": -0.6}}, "states_at_the_fermi_level_per_eV_per_atom": 0.29, "mean_states_per_eV_per_atom_in_ranges_from_the_fermi_level": {"−1.5 to 0 eV": 0.52, "−0.3 to 0 eV": 0.38, "0 to 0.3 eV": 0.28, "0 to 1.5 eV": 0.34}, "shares_at_the_fermi_level_percent": {"In 5p": 44, "Ir 5d": 15, "La 5d": 14, "In 5s": 8, "Pt 5d": 6, "La 4f": 4, "the rest": 8}, "states_at_the_fermi_level_per_eV_per_atom_of_its_element": {"La 5d": 0.33, "La 4f": 0.086, "Ir 5d": 0.35, "Pt 5d": 0.15, "In 5s": 0.036, "In 5p": 0.2}}, "structure": {"cell": {"a": 4.303, "b": 8.208, "c": 10.336}, "sites": [["La", "2a", 0, 0, 0], ["Ir", "2b", 0, 0.5, 0.2676], ["Pt", "2b", 0, 0.5, 0.7523], ["In", "2b", 0, 0.5, 0.0106], ["In", "4d", 0, 0.1895, 0.6665], ["In", "4d", 0, 0.1922, 0.3566]], "relaxed_in": "r²SCAN", "starting_structure": "a calculated one from the Open Quantum Materials Database"}, "ground_state": {"method": "r²SCAN", "program": "our DFT code", "energy_above_hull_meV_per_atom": 45, "magnetic_order": "none"}, "notes_on_the_results": {"notes": ["Within 1.5 eV of the Fermi level the density of states, per eV and atom and averaged over about 0.1 eV, is highest (0.70) at −1.30 eV. Within 1.5 eV of the Fermi level it is lowest (0.25) at +1.25 eV."]}, "run_times": {"this_property": ["Our DFT code, r²SCAN single point with density of states (8 atoms, 9×9×9 k-mesh, 17×17×17 k-mesh for the density of states): 86 s on 16 vCPUs (AMD EPYC)."]}}